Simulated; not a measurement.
{"formula": "SrWO4", "space_group": "I4_1/a", "property": "the electronic and static permittivities, Born charges and optical vibrations at Γ", "method": {"name": "the dielectric response, starting from the crystal as relaxed in r²SCANh", "program": "our DFT code", "run_in": "r²SCANh", "as_run": ["Our DFT code calculated the response to a field and the vibrations at Γ by perturbation theory in r²SCANh, for the relaxed crystal. The force constants come from a coarser k-mesh than usual, and are corrected by the change that r²SCAN shows between the two."], "by_quantity": ["birefringence: r²SCANh, of the electrons alone, at long wavelengths; in size", "refractive index: r²SCANh, of the electrons alone, at long wavelengths"], "in_general": "Perturbation theory gives the electronic permittivity and, except in most magnets, the Born charges. Where it can't take the ground state's functional, another stands in. Harmonic vibrations give the ions' part. Against measurements, r²SCAN's electronic permittivity was typically 5% off (HSE06's 2%), at worst 31% high or 66% low, and the top frequency 3%. Across 120 crystals, r²SCAN's static permittivity was typically 4% off below 20, and 21% above. Our DFT code gives the electrons' response and force constants. A repeat uses VASP. Our own scripts take slopes where runs give only forces or Berry phases, impose symmetry and sum rules, find the modes, and apply Gonze and Lee's formulas."}, "notes": ["Our DFT code calculated the response to a field and the vibrations at Γ by perturbation theory in r²SCANh, for the relaxed crystal. The force constants come from a coarser k-mesh than usual, and are corrected by the change that r²SCAN shows between the two."], "values": {"electronic_permittivity": 3.24, "static_permittivity": 8.5, "refractive_index": 1.8, "birefringence": 0.008, "lowest_optical_vibration_at_Γ_in_cm⁻¹": 76, "highest_vibration_at_Γ_without_the_longitudinal_shift_in_cm⁻¹": 951, "highest_vibration_at_Γ_with_the_longitudinal_shift_in_cm⁻¹": 951}, "structure": {"origin_choice": 2, "cell": {"a": 5.423, "c": 11.91}, "sites": [["Sr", "4a", 0, 0.25, 0.125], ["W", "4b", 0, 0.25, 0.625], ["O", "16f", 0.1405, 0.0154, 0.7076]], "relaxed_in": "r²SCANh", "starting_structure": "a calculated one from the Materials Project"}, "notes_on_the_results": {"notes": ["Electronic permittivity ε∞, with the ions held: 3.23 in the plane of a and b and 3.26 along c, with a mean of 3.24. Well below the gap and above the vibrations, the mean gives a refractive index of 1.800, and the birefringence is 0.008, with the higher index for a field along c.", "Born charges in e, as means over directions: Sr +2.81, W +4.35, O −1.79 (principal values −3.18, −1.16 and −1.03).", "Static permittivity, with the ions free and the cell held: 9.01 in the plane of a and b and 7.49 along c, with a mean of 8.50. Of the 5.26 that the ions add to the mean, 2.00 comes from the vibration at 136 cm⁻¹ (kinetic energy 75% O and 23% Sr), 0.82 from that at 153 cm⁻¹ (50% Sr, 28% O and 22% W) and 0.58 from that at 256 cm⁻¹ (90% O). The polar vibrations' mean frequency, weighted by what each adds and taken over inverse squares, is 169 cm⁻¹.", "Optical vibrations at Γ, without the longitudinal shift, run from 76 to 951 cm⁻¹, and number 33. The lowest one's kinetic energy is 79% W and 14% O, and the highest one's 100% O. With the field that a long polar wave brings, the polar vibrations reach 920 cm⁻¹ at most, so the highest frequency is still the 951 of one that isn't polar."]}, "run_times": {"this_calculation": ["Our DFT code, r²SCANh DFPT Γ-point phonons with their ground state (12 atoms, 32 k-points): 7.7 min on 16 vCPUs (AMD EPYC).", "Our DFT code, r²SCAN DFPT Γ-point phonons with their ground state, 2 runs (12 atoms): 9 s (32 k-points) and 13 s (75 k-points) on 16 vCPUs (AMD EPYC).", "Our DFT code, r²SCANh single point (12 atoms, 16 k-points): 11 s on 16 vCPUs (Intel Xeon).", "Our DFT code, r²SCANh DFPT permittivity and Born charges with their ground state (12 atoms, 16 k-points): 2.5 min on 16 vCPUs (Intel Xeon).", "Together these used 2.9 vCPU-hours."]}}